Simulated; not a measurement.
{"fragment": "AlH3(N(CH3)3)", "formula": "AlC3H12N", "covered_by": "F*, 24 in the cell, or 17.5 a nm²", "face": "γ-TiAl(110)", "about": "Part of a network of reactions for the thermal atomic layer deposition of TiAl on itself. The slab was cut from the crystal at rev-vdW-DF2's lattice (a = 2.808, c = 4.064 Å), and is 8.4 Å thick, with its lowest 57% of atoms held and Al outermost. Its indices are those of the usual four-atom cell, whose a is √2 times that one. In rev-vdW-DF2 it had the lowest surface energy, by only 1 to 3%, of 8 endings of 5 low-index faces that aren't polar, each in its smallest cell, at chemical potentials midway between those of the film's equilibria with its two neighbouring solids. In rev-vdW-DF2's tests of this slab with Cl, CO and an adatom, a finer k-mesh than the energies' moved an energy of adsorption by up to 0.02 eV (1.3%), a wider cell (where the site was the same) by 0.02 eV (1.4%), and more held layers by 0.09 eV (6.0%), where the percentages are of those energies' mean size. The film is taken to be this form of the crystal, though it may grow in another, or be amorphous. The clean slab has no moment in rev-vdW-DF2, but r²SCAN+rVV10 has a magnetic state that is 5 meV an atom lower, which isn't used.", "method": "Plane-wave PAW DFT in our DFT code. rev-vdW-DF2 made the structures and vibrations, from starts that learned potentials proposed, and r²SCAN+rVV10, optB88-vdW and RPBE are single points on those structures. optB88-vdW is close kin to rev-vdW-DF2, so their agreement shows little. RPBE has no dispersion, so it binds large fragments too weakly, to the slab and to each other. A star marks what is adsorbed. Energies are electronic, with no zero-point energy unless they say so. PET-MAD ran with D3 dispersion. The slab is Al48Ti36, with its lowest 48 atoms held, in a cell of 1.37 nm² by 30 Å, with a dipole correction. Its k-mesh is 2×2 shifted for structures and 3×3 for energies, which are extrapolated from a Gaussian smearing of 0.2 eV. Each energy had a search for lower electronic states. rev-vdW-DF2's also tested for a magnet, and the other methods have spin only where it found one. In a bond or a structure the slab's atoms are marked (s) and the layer's (l), and z is from the slab's highest atom under the layer alone. Atoms count as bonded within 1.22 times the sum of their covalent radii plus 0.1 Å, and hollows of different stacking aren't told apart. Wavenumbers are with the slab held still, so by the reduced mass the stretch of a bond to one of its atoms is too low, by up to about half where that atom is much the lighter. The layer is held still too, so the stretch of a heavy atom's bond to one of its light atoms can be several times too low. The layer's copies are spectators, and whatever the equation names is added to them. Every structure has that same count, which stay whole on the slab but are arranged anew, and its energy is taken against the layer alone, as its own search arranged it, which needn't be the lowest way. What is added can squeeze the spectators into the rest of a small cell, which can cost more than on a wide face at this coverage. Only a metal atom that is added, bare or in a complex, may bond to spectators, and not if one of its ligands is their like. Any other bond to one counts as another species, and so as another step. Whether such a layer would form, or last at a process's temperature, isn't tested here.", "the_layer_alone_in_rev-vdW-DF2": {"copies_by_their_bonds": {"F to 2 Al": 16, "F to 1 Al and 2 Ti": 8}, "copies_under_a_slab_atom": 2, "it_rebuilds_the_face": "It moves atoms of the slab by up to about 1.3 Å."}, "known_errors": ["Against 9 binding energies of H, O and small molecules on Ru, Rh and Ir, derived from measurements, the mean absolute error was 0.33 eV (29% of the mean size) in rev-vdW-DF2, 0.49 (43%) in r²SCAN+rVV10, 0.33 (29%) in optB88-vdW and 0.29 (25%) in RPBE. In rev-vdW-DF2, all of them were too strong. RPBE's error is mostly that of NH₃ and two alkanes, which it binds too weakly or not at all. In rev-vdW-DF2, 7 differences between them of over 0.2 eV (0.61 on average) were 25% off, and 100% had the right sign. So rev-vdW-DF2 missed our pass mark (0.2 eV and 25%, with differences under 50% off and 85% right in sign). Trends between faces are barely tested. No measured case had a halogen, a precursor or a large ligand, or was on Mo or a compound.", "In all 26 whole reactions that were checked against tabulated enthalpies (of metal halides, carbonyls and RuO₄), all four methods put the way from the gaseous precursor to the film too far uphill, by a mean 1.6 to 1.9 eV a molecule (47% to 57% of the mean size). Their spread doesn't show this error, and how it's shared among the steps is unknown.", "That check is of clean faces. Among spectators only two values were checked, water's binding among O on Ru and CO's barrier to burning among O on Rh (with 0.44 of a layer, against the measured 0.5), and the mean absolute error was 0.18 eV (20% of the mean size) in rev-vdW-DF2, 0.33 (37%) in r²SCAN+rVV10, 0.18 (21%) in optB88-vdW and 0.27 (30%) in RPBE. These are too few for a pass.", "A lower arrangement may exist. A fragment that is no step's reactant has seldom had such a start.", "Of 161 random states and tops on covered faces, a search twice as long from another seed found one lower by over 0.1 eV for 29 (18%), by 1.12 eV at most, and only a higher one for 25. It found one for 1 of the 2 that had none.", "In 14 random cases with no spin in the narrower cells, VASP's r²SCAN+rVV10 gave the saddles' heights over their two ends within 0.008 eV of this program's on average (1.0% of their mean size), and 0.04 eV at worst."], "search": "The learned potential PET-MAD relaxed 112 starts, and then 64 changes to the lowest. The starts brought the free molecule down onto the layer or into a hole in it, or took its poses from the clean face, so a lower form may lie behind a barrier. One more lay on top of the layer, with its bonds held until DFT took over. Some were set aside, as one of the slab's atoms left its site (47 starts); it broke up (14 starts); it left the surface (1 start). Another learned potential relaxed the lowest again. DFT relaxed 7 of the proposed structures.", "reaction": "AlH3(N(CH3)3)(g) → AlH3(N(CH3)3)*", "its_energy_eV": {"covered": {"rev-vdW-DF2": -0.61, "r²SCAN+rVV10": -0.68, "optB88-vdW": -0.8, "RPBE": 0.19, "range": "0.99 eV, 174% of their mean size (0.19 eV without RPBE)", "signs": "differ, but only by RPBE's"}, "clean": {"rev-vdW-DF2": -1.9, "r²SCAN+rVV10": -2.16, "optB88-vdW": -1.82, "RPBE": -1.03}}, "rise_from_the_clean_face_eV": {"rev-vdW-DF2": 1.29, "r²SCAN+rVV10": 1.48, "optB88-vdW": 1.02, "RPBE": 1.22, "range": "0.46 eV, 37% of their mean size (0.46 eV without RPBE)", "signs": "agree"}, "entrance": "PET-MAD pressed the molecule through the layer onto the slab and lifted it off in several ways, and DFT relaxed only the highest point of the lowest one or two, with the height of its centre held and springs that keep its bonds from stretching far, which can raise it. A point whose layer then moved by over 0.8 Å is passed over, so the easiest way in may be lower. It lay 3.4 Å from the slab, and at -0.33 eV against the free molecule in rev-vdW-DF2. So no clear barrier over the gas was seen, but the potential may hide one further in. The layer moved by up to 0.3 Å in that relaxation, so a point further in may lie higher.", "in_rev-vdW-DF2": {"bonded": "Al to 1 Al; H to 1 Al", "bonded_on_the_clean_face": "Al to 4 Al and 1 Ti; H to 1 Al and 2 Ti; H to 1 Al (×2)", "bonds_to_the_slab_Å": {"Al1–Al(s)": [3.17], "H16–Al(s)": [1.89]}, "own_bonds_Å": {"Al1–N6": 2.04, "C2–N6": 1.48, "N6–C7": 1.49, "N6–C11": 1.49, "Al1–H15": 1.6, "Al1–H16": 1.68, "Al1–H17": 1.59}, "bader_charge_e": 0.1, "bader_charges_e": {"Al1": 2.25, "C2": 0.28, "N6": -1.13, "C7": 0.28, "C11": 0.28}, "work_function_eV": {"the_layer_alone": 4.82, "with_it": 3.48}, "wavenumbers_cm-1": "36 48 64 89 96 118 218 240 243 289 295 302 380 411 413 512 569 690 719 807 841 982 984 1013 1037 1086 1088 1221 1229 1232 1392 1396 1430 1434 1442 1444 1459 1460 1472 1566 1850 1876 2931 2933 2937 3014 3023 3027 3046 3065 3082", "to_the_nearest_spectators_Å": ["H12–F(l) 2.26", "H10–F(l) 2.30", "Al1–F(l) 2.63"], "structure_Å": "Al1 0.00 0.00 2.54; C2 -0.86 -0.24 5.22; H3 -1.26 0.77 5.09; H4 0.21 -0.17 5.45; H5 -1.38 -0.74 6.05; N6 -1.04 -1.02 3.97; C7 -2.49 -1.09 3.65; H8 -3.04 -1.54 4.49; H9 -2.88 -0.09 3.45; H10 -2.63 -1.72 2.76; C11 -0.49 -2.39 4.15; H12 -0.65 -2.96 3.23; H13 0.58 -2.32 4.35; H14 -1.00 -2.89 4.98; H15 1.49 -0.23 3.06; H16 -0.31 -0.93 1.17; H17 -0.73 1.41 2.51; Al(s) 0.92 -1.21 -0.24; F(l) -1.05 -3.81 1.17; F(l) -3.03 -2.46 0.62; F(l) 1.29 0.60 0.32"}, "notes": ["AlH3(N(CH3)3)* is bound differently on the clean face (Al to 4 Al and 1 Ti; H to 1 Al and 2 Ti; H to 1 Al (×2)), so the two faces' values are of unlike states."], "doubts": ["Some of these results are doubtful; see the notes after them."], "notes_on_the_results": {"doubts": ["AlH3(N(CH3)3)*, with the layer, moves an atom of the slab by about 1.28 Å, so it doesn't simply lie on the face as that was cut.", "In rev-vdW-DF2 3 of 7 starts of AlH3(N(CH3)3)* didn't stay as they were. The lowest of those moved an atom of the surface by 1.9 Å, 0.51 eV below the given state, which may be short-lived.", "On PET-MAD 24 of 112 starts of AlH3(N(CH3)3)* broke up, so it may split where it reaches the slab, as most of those starts put it in a ready hole in the layer. Its state is only the lowest that stayed whole."]}, "run_times": ["a search for a fragment's layers with the learned potential PET-MAD (116 atoms): 7,707 s on 16 vCPUs (AMD EPYC).", "anneals by molecular dynamics, and relaxations with a learned potential, and not DFT (108 atoms): 77 s on one shared H100.", "relaxations with a learned potential, and not DFT, 2 runs (108 to 125 atoms): 2 s each on one shared H100.", "rev-vdW-DF2 relaxation of a slab in our DFT code, 12 runs (108 to 125 atoms): 68 to 1,263 s each on 16 vCPUs (AMD EPYC, Intel Xeon).", "rev-vdW-DF2 single point on a slab in our DFT code, with a search for lower electronic states, 6 runs (108 to 125 atoms): 26 to 993 s each on 16 vCPUs (AMD EPYC, Intel Xeon).", "a search for a fragment's poses with the learned potential PET-MAD (101 atoms): 606 s on 16 vCPUs (AMD EPYC).", "a search for a fragment's poses among spectators with the learned potential PET-MAD (125 atoms): 3,764 s on 16 vCPUs (Intel Xeon).", "r²SCAN+rVV10 single point on a slab in our DFT code, with a search for lower electronic states, 3 runs (108 to 125 atoms): 288 to 568 s each on 16 vCPUs (AMD EPYC, Intel Xeon).", "optB88-vdW single point on a slab in our DFT code, with a search for lower electronic states, 3 runs (108 to 125 atoms): 53 to 83 s each on 16 vCPUs (AMD EPYC).", "RPBE single point on a slab in our DFT code, with a search for lower electronic states, 3 runs (108 to 125 atoms): 118 to 219 s each on 16 vCPUs (Intel Xeon).", "rev-vdW-DF2 force constants of an adsorbate by finite differences in our DFT code, 3 runs (125 atoms): 789 to 1,154 s each on 16 vCPUs (AMD EPYC, Intel Xeon).", "rev-vdW-DF2 relaxation with a molecule's height held in our DFT code, with the learned potential PET-MAD choosing the steps, 2 runs (125 atoms): 127 to 297 s each on 16 vCPUs (Intel Xeon)."]}